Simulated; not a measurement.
{"material": "amorphous Si₆₀H₄₀ at 2.170 g/cm³", "nominal_atomic_percent": {"H": 40.0, "Si": 60.0}, "how_its_cells_were_made": "Learned potentials (NEPs) cooled 6 melts of about 140 atoms (starting temperature 1800 to 2000 K) at 62 to 280 K/ps, at the stated density. Of several coolings of each, the amorphous one of lowest energy was annealed by the learned potential PET-MAD. The amorphous ones were 6 from NEP89. VASP, in r²SCAN+rVV10 without spin, then relaxed each glass's atoms at 0 K. Springs hindered gas molecules from forming while it was hot. The density is an input. So fast a quench leaves far more dangling bonds than a real film has, and the composition may really crystallise or unmix.", "cell": "Number 5 of 6. One cell's values scatter about the glass's.", "atoms_in_the_cell": {"H": 56, "Si": 84}, "structure": {"method": "A learned potential's quench, last relaxed in r²SCAN+rVV10 by our DFT code.", "cubic_cell_side_angstrom": 12.273, "positions_angstrom": {"H": [[2.03, 5.17, 9.09], [2.17, 9.52, 8.53], [10.69, 3.66, 9.88], [9.58, 8.23, 9.11], [10.76, 7.19, 2.09], [3.36, 7.66, 7.77], [10.07, 5.85, 4.01], [4.83, 9.03, 3.89], [10.08, 7.93, 7.09], [11.79, 3.23, 3.76], [8.45, 5.1, 10.0], [7.82, 6.05, 4.22], [3.7, 3.92, 3.82], [4.19, 9.38, 9.41], [5.42, 11.08, 9.7], [10.29, 9.16, 10.52], [0.72, 1.79, 6.9], [3.86, 11.64, 8.23], [5.68, 8.44, 10.32], [1.81, 5.4, 4.51], [4.3, 0.25, 6.27], [5.13, 10.21, 5.99], [11.96, 5.17, 2.19], [0.23, 8.85, 7.25], [7.13, 3.62, 10.13], [0.36, 3.42, 5.51], [7.49, 6.41, 6.57], [7.61, 3.06, 3.84], [1.69, 7.49, 9.48], [5.39, 0.22, 11.25], [8.7, 5.66, 2.2], [0.0, 9.21, 9.59], [0.14, 6.81, 8.02], [5.43, 8.32, 7.68], [9.38, 4.27, 11.38], [12.11, 6.92, 0.42], [7.45, 2.5, 7.91], [11.56, 7.5, 9.82], [4.76, 6.82, 8.74], [10.97, 2.71, 6.8], [0.48, 3.51, 8.11], [10.63, 5.54, 8.83], [7.32, 2.0, 1.17], [9.48, 5.35, 6.18], [11.44, 6.91, 5.79], [8.56, 8.0, 3.31], [7.35, 4.14, 5.99], [1.66, 5.83, 2.63], [6.18, 10.58, 3.11], [6.19, 1.48, 9.57], [10.05, 9.84, 3.42], [0.14, 12.08, 6.51], [0.11, 6.49, 3.73], [1.61, 4.05, 3.26], [2.02, 10.41, 6.57], [9.74, 3.51, 4.91]], "Si": [[9.59, 3.14, 1.7], [5.7, 4.48, 2.49], [6.17, 11.64, 12.19], [10.25, 5.4, 11.82], [3.44, 2.24, 9.94], [9.31, 10.13, 0.99], [9.3, 0.42, 6.23], [4.72, 6.59, 2.78], [1.98, 5.48, 5.98], [7.41, 10.77, 3.93], [7.19, 0.36, 5.31], [2.41, 0.4, 0.36], [7.08, 2.82, 11.38], [12.2, 0.42, 1.11], [9.46, 2.45, 7.38], [10.38, 2.75, 3.81], [4.23, 2.89, 1.65], [1.27, 2.63, 10.7], [7.63, 9.11, 5.53], [2.83, 0.35, 8.68], [10.99, 6.92, 3.54], [6.71, 9.06, 7.63], [4.8, 2.79, 11.71], [8.77, 1.23, 10.96], [2.73, 5.9, 11.91], [7.53, 4.09, 1.08], [7.06, 8.2, 10.84], [9.91, 11.1, 7.79], [2.13, 1.47, 6.55], [0.66, 9.74, 3.85], [8.49, 4.51, 6.88], [2.96, 10.76, 1.61], [4.88, 6.45, 5.09], [3.59, 9.58, 10.75], [1.63, 8.86, 1.93], [2.12, 2.82, 2.61], [8.97, 11.88, 2.46], [2.59, 6.69, 1.87], [7.74, 5.58, 8.8], [6.46, 6.53, 0.07], [9.77, 9.21, 6.41], [2.22, 11.45, 10.64], [7.88, 10.29, 11.42], [4.3, 10.11, 4.76], [4.75, 9.92, 0.49], [12.09, 1.01, 9.71], [8.45, 11.57, 9.59], [0.71, 9.69, 8.38], [0.19, 12.01, 3.41], [0.38, 8.28, 0.08], [0.74, 2.56, 0.73], [5.64, 0.24, 6.93], [4.37, 3.7, 8.41], [5.85, 8.17, 1.57], [12.1, 3.84, 6.82], [7.0, 0.59, 1.66], [1.2, 4.92, 10.32], [1.98, 1.0, 4.19], [4.8, 4.07, 4.86], [8.14, 8.39, 1.94], [12.13, 11.76, 7.93], [10.98, 9.7, 11.72], [3.21, 3.55, 6.49], [11.48, 4.29, 1.1], [10.38, 0.47, 4.17], [9.92, 1.05, 0.74], [12.17, 6.08, 6.76], [0.01, 11.58, 11.31], [7.12, 6.9, 5.21], [2.26, 9.41, 5.49], [11.41, 6.05, 9.98], [3.73, 11.91, 3.5], [5.24, 1.25, 2.91], [6.01, 2.09, 8.22], [8.18, 7.81, 8.9], [10.2, 2.31, 9.55], [6.44, 2.42, 4.51], [3.15, 7.42, 6.32], [4.86, 5.13, 11.39], [5.42, 5.57, 9.18], [8.67, 6.4, 0.88], [6.39, 11.13, 8.59], [2.11, 7.84, 10.87], [10.85, 9.05, 4.41]]}}, "density": {"method": "It's an input.", "g_per_cm3": 2.17}, "pressure": {"method": "The static pressure at that density, in r²SCAN+rVV10 by our DFT code.", "known_error": "It was within 1.5 GPa of VASP's in 19 films. It depends on the quench, and isn't a prediction of a deposited film's stress.", "gpa": 6.5}, "thermal_conductivity": {"method": "Calculated by the harmonic theory of Allen and Feldman, in r²SCAN+rVV10 without spin, by our plane-wave PAW DFT code. That relaxed the cell's atoms again at its volume, to 0.003 eV/Å, and found its force constants by perturbation theory, at 500 eV and the k-point (¼, ¼, ¼). They were interpolated to 4×4×4 wavevectors. The long-ranged forces of the Born charges are left out in this cell, where the filled and empty levels at that k-point, which may be a defect's, lie within 0.5 eV, and the levels there are smeared by 0.05 eV. A mode's diffusivity sums its couplings to the others by the heat flux, and we gave that sum's delta function a Gaussian's standard deviation of 1.1 meV, which is four spacings of the lower half of the modes. The modes have Bose–Einstein statistics, and the structure is frozen at every temperature. Anharmonicity, the long free paths of sound waves, any electrons' heat and a film's interfaces are left out.", "known_error": "It failed its check, and can read far too low. For 17 films of silicon nitride, silicon and carbon at room temperature, it gave a median 0.7 of the measured value, and 0.4 to 1.0 for eight in ten. It told them apart no better than one constant does. Hydrogenated silicon came out at a third of the measured value, and a bulk diamond-like carbon at under a tenth. Three carbon films read 0.8 to 1.5 at room temperature, and 0.4 to 0.9 at 100 K.", "at_300_k_w_per_m_k": 0.598, "along_x_y_and_z_at_300_k_w_per_m_k": [0.599, 0.604, 0.591], "by_temperature_w_per_m_k": {"100 K": 0.358, "150 K": 0.458, "200 K": 0.524, "250 K": 0.568, "300 K": 0.598, "400 K": 0.634, "500 K": 0.654, "600 K": 0.666}}, "run_times": ["r²SCAN+rVV10 relaxation, perturbation theory and Allen–Feldman sums in our DFT code (140 atoms): 1,582 s on 16 vCPUs (AMD EPYC)."]}